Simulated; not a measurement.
{"formula": "Y2Au8Ga", "space_group": "Immm", "property": "Mössbauer parameters", "of": {"nucleus": "197Au"}, "method": {"name": "r²SCAN", "program": "dft", "known_error": "Those of linear gold(I) were 11 to 38% too small, and those of square-planar gold(III) up to 1.9 mm/s off, most of all where the measured one is near zero."}, "notes": ["Spin–orbit coupling is left out, which can move the gradients at and beside Au. In our tests it moved some heavy elements' by next to nothing, and Bi's in Bi₂Se₃ by over half.", "Where the asymmetry is near 1, the signs and Vzz's axis say little.", "The line was fitted to shifts from −1.47 to +2.45 mm/s, so one outside that range may be further off."], "caution": "Some of these results are doubtful; see the notes after them.", "values": {"sites": {"Au1": {"isomer_shift_mm_per_s": null, "quadrupole_splitting_mm_per_s": -0.24, "Vzz_1e21_V_per_m2": -2.04, "asymmetry": 0.79, "Vzz_axis": "along c"}, "Au2": {"isomer_shift_mm_per_s": null, "quadrupole_splitting_mm_per_s": 2.19, "Vzz_1e21_V_per_m2": 20.7, "asymmetry": 0.1, "Vzz_axis": "along a"}, "Au3": {"isomer_shift_mm_per_s": null, "quadrupole_splitting_mm_per_s": -1.53, "Vzz_1e21_V_per_m2": -12.8, "asymmetry": 0.9, "Vzz_axis": "towards a neighbouring Ga"}}}, "structure": {"cell": {"a": 4.997, "b": 6.699, "c": 12.874}, "sites": [["Y", "4i", 0, 0, 0.2053], ["Au", "4g", 0, 0.2222, 0], ["Au", "4j", 0.5, 0, 0.3271], ["Au", "8l", 0, 0.2929, 0.3781], ["Ga", "2c", 0.5, 0.5, 0]], "relaxed_in": "r²SCAN", "starting_structure": "a calculated one from the Alexandria database"}, "ground_state": {"method": "r²SCAN", "program": "dft", "energy_above_hull_meV_per_atom": 47, "magnetic_order": "none"}, "notes_on_the_results": {"notes": ["The parameters are for atoms at rest. Velocities are for the γ ray of 77.3 keV. The splitting has the sign of eQVzz, for the ground level's tabulated quadrupole moment Q of +547 mb (Stone, IAEA, INDC(NDS)-0833, 2021). A site's number counts its element's sites in the structure's order.", "At Au1 the isomer shift comes out as +2.12 mm/s.", "At Au1, a coarser mesh of k-points changes the quadrupole splitting by 0.04 mm/s.", "At Au2 the isomer shift comes out as +2.73 mm/s.", "At Au3 the isomer shift comes out as +4.03 mm/s.", "By Löwdin's projections in the DFT code, Au1's d orbitals hold 9.71 electrons, and dxy + dx²−y² − (dxz + dyz)/2 − dz² is +0.03, with z along the axis of Vzz; Au2's d orbitals hold 9.69 electrons, and dxy + dx²−y² − (dxz + dyz)/2 − dz² is +0.02, with z along the axis of Vzz; Au3's d orbitals hold 9.65 electrons, and dxy + dx²−y² − (dxz + dyz)/2 − dz² is +0.06, with z along the axis of Vzz. These counts move charge from anions to cations, so they compare only between sites with like neighbours, and to about 0.03 electron. A positive imbalance makes Vzz more positive, but uneven p orbitals, which aren't counted, often outweigh it.", "The isomer shift is against a source in Pt, from the density at the nucleus by a straight line that is fitted to the measured shifts of 12 sites. It misses those by nearly a fifth of their range, so the shift isn't given as a value."]}, "run_times": {"this_property": ["r²SCAN single point with electric field gradients (11 atoms, 960 k-points): 1.8 min on 4 vCPUs (Intel Xeon).", "r²SCAN single point with electric field gradients on a coarser k-mesh as a check (11 atoms, 432 k-points): 36 s on 4 vCPUs (Intel Xeon).", "r²SCAN single point (11 atoms, 432 k-points): 66 s on 4 vCPUs (Intel Xeon).", "Together these used 14 vCPU-minutes."]}}